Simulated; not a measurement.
{"formula": "Ga5As3S3", "space_group": "Pmm2", "property": "band gap under pressure", "method": {"name": "r²SCAN, from cells of slightly less and more volume with the shape and atoms relaxed, at 0 K", "program": "dft", "known_error": "In our tests of r²SCAN on nine mostly stiff crystals without moments, the gap's dE/d ln V was on average 1.0 eV from the measured one and its dE/dP 7 meV per GPa, though a soft crystal's error per GPa can be many times that."}, "notes": ["The remaining notes are on the crystal's structure and ground state.", "The gap in r²SCAN is typically 20 to 30% too narrow, by our tests."], "caution": "Some of these results are doubtful; see the notes after them.", "values": {"gap_slope_with_pressure_meV_per_GPa": null, "gap_slope_with_log_volume_eV": null, "least_direct_gap_slope_with_log_volume_eV": null, "hydrostatic_bulk_modulus_GPa": 51.0}, "structure": {"cell": {"a": 3.884, "b": 11.606, "c": 5.577}, "sites": [["Ga", "1a", 0, 0, 0], ["Ga", "2g", 0, 0.3454, 0.0274], ["Ga", "2h", 0.5, 0.1748, 0.5042], ["As", "1c", 0.5, 0, 0.2597], ["As", "2g", 0, 0.1767, 0.7627], ["S", "1b", 0, 0.5, 0.7964], ["S", "2h", 0.5, 0.3401, 0.2738]], "relaxed_in": "r²SCAN", "starting_structure": "a calculated one, made by putting other elements into a structure from the Materials Project or the Crystallography Open Database and relaxing it with the learned potential PET-OMat"}, "ground_state": {"method": "r²SCAN", "program": "dft", "energy_above_hull_meV_per_atom": 20, "band_gap_eV": 1.3, "magnetic_order": "none"}, "notes_on_the_results": {"notes": ["With 2% less and more volume (steps of 0.02 in ln V), and the shape and atoms relaxed, the pressure changes by +1.06 and −0.98 GPa, which is a bulk modulus of 51.0 GPa. Each 1% of volume changes a by 0.28%, b by 0.31% and c by 0.42%.", "The r²SCAN gap changes by +49 meV when squeezed and by −61 meV when stretched. Those make no single slope. The squeezed side alone gives a dE/d ln V of −2.45 eV and the stretched side −3.05, and neither counts as a result.", "The least direct gap changes by +50 meV when squeezed and by −62 meV when stretched. Those make no single slope. The squeezed side alone gives a dE/d ln V of −2.49 eV and the stretched side −3.08, and neither counts as a result."]}, "run_times": {"this_property": ["r²SCAN relaxation in a fixed cell, 8 runs (11 atoms, 160 k-points): from 12 s (1 step) to 37 s (5 steps) on 16 vCPUs (AMD EPYC), summing to 2.9 min.", "r²SCAN single point with band energies, 3 runs (11 atoms, 32 k-points, bands at 36 k-points): 19 to 21 s each on 4 vCPUs (AMD EPYC), summing to 61 s.", "Together these used 51 vCPU-minutes."]}}